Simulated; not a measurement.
{"formula": "InGaAlSb3", "space_group": "Imm2", "property": "Bader charges", "method": {"name": "r²SCAN+rVV10, with Bader's analysis of the density", "program": "our DFT code", "known_error": "In our tests on over 100 crystals, our DFT code's and VASP's mean charges of an element differed by 0.01 e in the median, and by about 0.3 e at most, in perchlorates, where our DFT code's match a calculation with all the electrons."}, "notes": ["Sites are numbered by element in the order of the structure's list, and are given only where an element's atoms differ by 0.05 e or more.", "A Bader charge is not an oxidation state: in a salt it's usually smaller, and in an alloy it also counts how the atoms share the space.", "Our own script averages the atoms' charges, and gives any maximum of the density on a bond between two like atoms of a non-metal or metalloid to those atoms.", "The values leave out spin–orbit coupling.", "The remaining notes are on the crystal's structure and ground state.", "Without spin–orbit coupling, a narrow gap in r²SCAN+rVV10 of a compound of Sb, Te, Hg or Tl can be too wide as well as too narrow.", "With spin–orbit coupling a gap in r²SCAN+rVV10 is usually too narrow, so it needn't be nearer the real one than the gap without."], "structure": {"cell": {"a": 4.417, "b": 4.424, "c": 18.834}, "sites": [["In", "2a", 0, 0, 0], ["Ga", "2a", 0, 0, 0.3305], ["Al", "2a", 0, 0, 0.6705], ["Sb", "2b", 0, 0.5, 0.2509], ["Sb", "2b", 0, 0.5, 0.5911], ["Sb", "2b", 0, 0.5, 0.9095]], "relaxed_in": "r²SCAN+rVV10", "starting_structure": "a calculated one from the Materials Project"}, "values": {"mean_charges_e": {"In": 0.51, "Ga": 0.39, "Al": 1.79, "Sb": -0.9}, "charges_of_unlike_sites_e": {"Sb1": -1.08, "Sb2": -1.16, "Sb3": -0.45}, "mean_basin_volumes_Å3": {"In": 26.6, "Ga": 21.0, "Al": 10.4, "Sb": 42.0}}, "ground_state": {"method": "r²SCAN+rVV10", "program": "our DFT code", "energy_above_hull_meV_per_atom": 13, "magnetic_order": "none"}, "run_times": {"this_property": ["Our DFT code, r²SCAN+rVV10 single point with Bader charges (6 atoms, 200 k-points): 38 s on 4 vCPUs (Intel Xeon)."]}}